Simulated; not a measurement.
{"formula": "Ta2CuP", "space_group": "P2_1/m", "property": "electric field gradients and quadrupole couplings", "method": {"name": "r²SCAN", "program": "dft", "known_error": "In our tests on 74 crystals, 83 quadrupole couplings of various elements lay typically 10% from the measured ones, and within 25% four times in five, though small ones can be far off."}, "notes": ["The gradients are for atoms at rest. Vzz is the tensor's principal value of largest size. A coupling is the size of eQVzz/h, for the isotope's tabulated quadrupole moment Q (Stone, IAEA, INDC(NDS)-0833, 2021). A site's number counts its element's sites in the structure's order.", "Spin–orbit coupling is left out, which can move the gradients at and beside Ta. In our tests it moved some heavy elements' by next to nothing, and Bi's in Bi₂Se₃ by over half."], "caution": "Some of these results are doubtful; see the notes after them.", "structure": {"cell": {"a": 5.02, "b": 3.524, "c": 6.969, "beta": 109.98}, "sites": [["Ta", "2e", 0.1887, 0.25, 0.4278], ["Ta", "2e", 0.1946, 0.25, 0.9207], ["Cu", "2e", 0.6463, 0.25, 0.7842], ["P", "2e", 0.6455, 0.25, 0.2851]], "relaxed_in": "r²SCAN", "starting_structure": "a calculated one from the Alexandria database"}, "values": {"sites": {"Ta1": {"Vzz_1e21_V_per_m2": -3.3, "asymmetry": 0.53, "isotope": "181Ta", "quadrupole_coupling_size_MHz": 253, "highest_NQR_line_MHz": 52.6}, "Ta2": {"Vzz_1e21_V_per_m2": -8.72, "asymmetry": 0.31, "isotope": "181Ta", "quadrupole_coupling_size_MHz": 668, "highest_NQR_line_MHz": 142}, "Cu": {"Vzz_1e21_V_per_m2": 2.83, "asymmetry": 0.64, "Vzz_axis": "along b", "isotope": "63Cu", "quadrupole_coupling_size_MHz": 15.0, "highest_NQR_line_MHz": 8.01}, "P": {"Vzz_1e21_V_per_m2": 1.18, "asymmetry": 0.34}}}, "ground_state": {"method": "r²SCAN", "program": "dft", "energy_above_hull_meV_per_atom": 80, "magnetic_order": "none"}, "notes_on_the_results": {"notes": ["By Löwdin's projections, Cu's d orbitals hold 9.59 electrons, and dxy + dx²−y² − (dxz + dyz)/2 − dz² is +0.02, with z along the axis of Vzz. These counts move charge from anions to cations, so they compare only between sites with like neighbours, and to about 0.03 electron. A positive imbalance makes Vzz more positive, but uneven p orbitals, which aren't counted, often outweigh it.", "At Ta1, Ta2 and P, a coarser mesh of k-points may change the gradient by up to a quarter, or by 0.04 × 10²¹ V/m² where it is small."]}, "run_times": {"this_property": ["r²SCAN single point with electric field gradients, 2 runs (8 atoms): 26 s (1,584 k-points) and 52 s (3,360 k-points) on 16 vCPUs (Intel Xeon).", "r²SCAN single point (8 atoms, 756 k-points): 20 s on 16 vCPUs (Intel Xeon).", "Together these used 26 vCPU-minutes."]}}